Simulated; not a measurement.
{"formula": "CaMnSnO4", "space_group": "Imma", "property": "electronic permittivity and Born charges", "method": {"name": "HSE06 perturbation theory, with the ions held, on the structure from r²SCAN+U (U = 1.7 eV on Mn), in its magnetic order", "program": "dft", "known_error": "In our tests of HSE06 on 15 magnetic insulators, beside four in which it gave no value or didn't finish, the electronic permittivity was typically 6% from the measured one, and no crystal's mean error was much over 10%, except in two compounds of Eu, whose values were 20 and 51% too high."}, "notes": ["The indices and the reflectance, at normal incidence, hold well below the gap and above the vibrations, and the polarisability is by Clausius and Mossotti's relation. A single permittivity is a mean over directions, and the single index and the reflectance follow from the mean electronic permittivity. The principal indices are listed lowest first, and the birefringence is their spread.", "Tensors have x along a and y in the plane of a and b, and a Born tensor is that of the atom at its site's listed position, with a row for each direction of the field. An element's sites are numbered in the structure's order.", "The structure's stability wasn't tested in HSE06.", "The values leave out spin–orbit coupling.", "The remaining notes are on the crystal's structure and ground state.", "In our tests on oxides of divalent Mn or Ni, the gap in r²SCAN with a U was mostly too narrow, by up to 1.8 eV.", "r²SCAN+U can choose the wrong magnetic order, or give one to a crystal that really has none."], "caution": "Some of these results are doubtful; see the notes after them.", "structure": {"cell": {"a": 6.379, "b": 6.423, "c": 9.354}, "sites": [["Ca", "4e", 0, 0.25, 0.613], ["Mn", "4a", 0, 0, 0], ["Sn", "4c", 0.25, 0.25, 0.25], ["O", "8h", 0, 0.0333, 0.2446], ["O", "8i", 0.2288, 0.25, 0.0323]], "relaxed_in": "r²SCAN+U (U = 1.7 eV on Mn)", "starting_structure": "a calculated one from the Alexandria database"}, "values": {"electronic_permittivity": 3.47, "refractive_index": 1.86, "principal_refractive_indices": [1.822, 1.868, 1.895], "birefringence": 0.074, "reflectance_below_the_gap": 0.091, "electronic_polarisability_Å3_per_formula_unit": 10.3, "electronic_permittivity_tensor": [[3.59, 0, 0], [0, 3.32, 0], [0, 0, 3.49]], "born_charges_e": [{"site": "Ca", "mean": 2.42, "tensor": [[2.29, 0, 0], [0, 2.49, 0], [0, 0, 2.47]]}, {"site": "Mn", "mean": 2.24, "tensor": [[2.05, 0, 0], [0, 2.48, 0.73], [0, 0.83, 2.19]]}, {"site": "Sn", "mean": 3.74, "tensor": [[4.59, 0, 0.45], [0, 2.89, 0], [0.39, 0, 3.74]]}, {"site": "O1", "mean": -2.13, "tensor": [[-2.33, 0, 0], [0, -2.11, 0.1], [0, 0.12, -1.96]]}, {"site": "O2", "mean": -2.07, "tensor": [[-2.14, 0, 0.05], [0, -1.82, 0], [0.06, 0, -2.25]]}]}, "ground_state": {"method": "r²SCAN+U", "program": "dft", "energy_above_hull_meV_per_atom": 52, "magnetic_order": "antiferromagnetic"}, "notes_on_the_results": {"notes": ["Where the gap without exact exchange is narrow or closed, as it is here, HSE06's electronic permittivity can be far off."]}, "run_times": {"this_property": ["HSE06 single point (28 atoms, 24 k-points, spin-polarised): 47 s on 16 vCPUs (AMD EPYC).", "HSE06 DFPT permittivity and Born charges with their ground state (28 atoms, 24 k-points, further k-points of its own for the field's response, spin-polarised): 9.0 min on 32 vCPUs (AMD EPYC).", "Together these used 5.0 vCPU-hours."]}}